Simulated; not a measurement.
{"formula": "SnPO3F", "space_group": "P2_1/c", "property": "doping limits", "method": {"name": "r²SCAN+rVV10 supercells of the charged native defects, at one k-point, corrected for their size, and set against HSE06's band edges", "program": "VASP 6.6.1, with our DFT code for the band edges and the permittivity, and pydefect 0.10.1 for the correction", "known_error": "Where two crystals' limits differed by 0.75 eV or more, the one with the lower value had reached the higher measured carrier density in 26 of 26 p-type pairs, mostly against three oxides, and 36 of 47 n-type ones, and in wide gaps the limits can be too hopeful by 0.7 eV or more."}, "notes": ["A limit is the Fermi level at which the first of these native defects costs nothing, and says nothing of whether a dopant dissolves or is shallow. The growth may be as rich in F as the element is at 0 K, and isn't limited by the hot gas.", "The remaining notes are on the crystal's structure and ground state.", "The gap in r²SCAN+rVV10 is typically 20 to 30% too narrow, by our tests."], "values": {"host_band_gap_eV": 4.45, "p_type_limit_above_valence_band_eV": 1.13, "n_type_limit_below_conduction_band_eV": null, "growth_for_these_limits": "the best for each doping"}, "structure": {"cell": {"a": 4.623, "b": 12.443, "c": 6.099, "beta": 98.1}, "sites": [["Sn", "4e", 0.0289, 0.1249, 0.2655], ["P", "4e", 0.4029, 0.6483, 0.8419], ["O", "4e", 0.2132, 0.7302, 0.7071], ["O", "4e", 0.2401, 0.5752, 0.9829], ["O", "4e", 0.3138, 0.1948, 0.5387], ["F", "4e", 0.4998, 0.5718, 0.6614]], "relaxed_in": "r²SCAN+rVV10", "starting_structure": "a calculated one from the Materials Project"}, "ground_state": {"method": "r²SCAN+rVV10", "program": "our DFT code", "energy_above_hull_meV_per_atom": 0, "magnetic_order": "none"}, "notes_on_the_results": {"notes": ["The limits are from vacancies of Sn, P, O and F; the vacancy of a whole PO₃F ion; interstitial Sn, P, O and F; the antisites F on O, F on P, F on Sn, O on P, O on Sn, P on F, P on O, P on Sn, Sn on F, Sn on O, O on F and Sn on P. Net charges are in brackets, with any spin. With its electrons paired, each is taken at its usual charges, or, if it has none, at growing charges of both signs, up to one that is too great for it, and beyond 4 only as far as its ions' full charges lead. Unpaired electrons are tried where one of those states has a level for them. A listed state needn't be the defect's stable one anywhere in the gap, and at a high charge may include carriers that the host traps beside it. No molecular ion was calculated as an interstitial. The supercell has 96 atoms, and its images lie 10.3 Å apart. There, at one mean-value k-point, away from Γ, VASP relaxed 184 defect structures with PBEsol, and then, with r²SCAN+rVV10, each defect's best at each charge that it held. A relaxation stops, often at its first step in the second functional, once it is predicted to gain under 4 meV more in the first or 8 meV in the second, and that gain is counted. One that runs out of steps may have up to 50 meV left. The size correction (after Kumagai and Oba) uses a static permittivity of 7.8 to 8.9 by axis.", "Aligned by the mean electrostatic potential, HSE06's valence-band top lies 0.41 eV below r²SCAN+rVV10's, and its conduction-band bottom 0.37 eV above r²SCAN+rVV10's, whose gap is 3.67 eV with the supercell's settings. These values leave out spin–orbit coupling, which narrows the ground state's gap by 0.02 eV. The chemical potentials are bounded by the crystal's competing phases, calculated in our DFT code with r²SCAN+rVV10 at 0 K, and by O₂ at 1000 K and 1 bar, with free energies from CODATA and the NIST-JANAF tables. Any lower form of its own formula is ignored.", "p-type limit: 1.13 eV, counted from the valence-band top into the gap. With the Fermi level there, F on O (+) costs nothing. This is in the growth that favours p-type doping most, with chemical potentials, counted from the elements at 0 K, of −0.49 eV for Sn, −1.15 eV for P, −2.87 eV for O and −3.42 eV for F, in equilibrium with solid SnP₂O₆F₂ from OQMD, solid SnF₂ from the Materials Project and solid SnPO₄ (structure by analogy). The limit depends on how stable solid SnPO₄ really is, for which only a predicted structure was used.", "In that growth, with the Fermi level at the valence-band top, the formation energies, in the order in which the donors would pin it, are −1.13 eV for F on O (+), −0.91 eV for the F vacancy (+), −2.59 eV for Sn on F (3+), −1.49 eV for the PO₃F vacancy (2+), −1.36 eV for the O vacancy (2+), −1.12 eV for interstitial Sn (2+), −1.25 eV for interstitial Sn (3+, spin 1/2), −1.02 eV for interstitial Sn (4+), −0.18 eV for interstitial F (+), −0.50 eV for Sn on O (3+, spin 1/2), −0.32 eV for Sn on F (2+, spin 1/2), −0.33 eV for Sn on O (4+), −0.11 eV for Sn on O (2+), 1.06 eV for P on O (3+), 1.74 eV for P on F (3+, spin 1/2), 0.60 eV for P on Sn (+), 1.34 eV for P on O (2+, spin 1/2), 2.80 eV for P on F (4+), 1.53 eV for P on F (2+), 0.94 eV for Sn on F (+), 1.01 eV for the PO₃F vacancy (+, spin 1/2), 1.48 eV for the O vacancy (+, spin 1/2), 1.80 eV for interstitial Sn (+, spin 1/2), 2.31 eV for Sn on O (+, spin 1/2), 2.42 eV for P on O (+), 2.79 eV for P on F (+, spin 1/2), 11.23 eV for O on P (3+), 10.88 eV for O on P (2+, spin 1/2) and 11.86 eV for O on P (+). Where a defect costs more at a greater charge, by these energies it never takes that charge with the Fermi level in the gap. For interstitial P (5+), F on P (2+), F on P (4+), F on Sn (+), F on Sn (3+), a lower form of O on P (+), a lower form of O on P (3+), O on Sn (2+) and O on Sn (4+) there is only a rough estimate from PBEsol, by which each would pin the Fermi level later. F on O (+) has 1 P at 1.56 Å, where O had 1 P at 1.52 Å.", "n-type limit: not settled, since the whole cell rearranged around one form of O on Sn (4−), which might pin first. The structures that did settle put it at 1.37 eV or more, counted from the conduction-band bottom into the gap. With the Fermi level at that value, O on F (−) and the Sn vacancy (2−) cost nothing. This is with chemical potentials, counted from the elements at 0 K, of −0.13 eV for Sn, −0.03 eV for P, −3.30 eV for O and −3.60 eV for F, in equilibrium with solid SnP₂ (structure by analogy) and solid SnF₂ from the Materials Project. The limit depends on how stable solid SnP₂ really is, for which only a predicted structure was used.", "In that growth, with the Fermi level at the conduction-band bottom, the formation energies, in the order in which the acceptors would pin it, are −1.37 eV for O on F (−), −2.74 eV for the Sn vacancy (2−), −1.23 eV for interstitial F (−), −2.96 eV for F on Sn (3−), −3.52 eV for the P vacancy (5−), −1.40 eV for P on F (2−), −1.42 eV for P on F (3−, spin 1/2), −1.87 eV for P on F (4−), −0.46 eV for the F vacancy (−), −1.73 eV for the P vacancy (4−, spin 1/2), −1.10 eV for Sn on P (3−), −0.63 eV for F on Sn (2−, spin 1/2), −0.57 eV for interstitial O (2−), −1.32 eV for F on P (5−, spin 1/2), −0.96 eV for O on Sn (4−), −0.65 eV for Sn on P (4−, spin 1/2), −0.22 eV for P on O (3−), −0.06 eV for P on O (−), −0.07 eV for Sn on F (3−), 0.16 eV for P on O (2−, spin 1/2), 0.27 eV for O on Sn (3−, spin 1/2), 0.51 eV for Sn on F (2−, spin 1/2), 0.51 eV for Sn on P (2−, spin 1/2), 1.15 eV for Sn on O (4−), 1.47 eV for O on P (5−), 0.38 eV for P on F (−, spin 1/2), 1.38 eV for Sn on O (3−, spin 1/2), 1.01 eV for O on Sn (2−), 0.54 eV for the Sn vacancy (−, spin 1/2), 1.53 eV for Sn on O (2−), 3.18 eV for O on P (4−, spin 1/2), 3.94 eV for F on P (4−), 1.43 eV for Sn on P (−), 1.57 eV for Sn on F (−), 1.62 eV for interstitial O (−, spin 1/2), 5.75 eV for F on P (3−, spin 1/2), 6.20 eV for O on P (3−), 3.01 eV for Sn on O (−, spin 1/2), 4.07 eV for O on Sn (−, spin 1/2), 8.46 eV for O on P (2−, spin 1/2) and 4.94 eV for F on Sn (−). Where a defect costs more at a greater charge, by these energies it never takes that charge with the Fermi level in the gap. For F on P (2−), a lower form of F on P (4−), F on P (6−), a lower form of F on Sn (−), O on P (−), O on P (7−), a lower form of O on P (4−, spin 1/2), P on F (5−), a lower form of Sn on O (4−) and Sn on O (5−) there is only a rough estimate from PBEsol, by which each would pin the Fermi level later. O on F (−) has 1 P at 1.49 Å, where F had 1 P at 1.57 Å.", "HSE06 often falls short in a gap this wide. DD-RSH-CAM, a hybrid whose exact exchange follows the crystal's screening in r²SCAN, puts the band edges 5.9 eV apart, by our DFT code and without spin–orbit coupling. In oxides that is often 0.5 eV or more too wide. With its edges in place of HSE06's, the same defects would give a p-type limit of 2.01 eV. In our tests on four oxides and nitrides, published n-type limits lay within about 0.2 eV of DD-RSH-CAM's, and three p-type ones between the two hybrids'.", "P on F (6+), P on F (5+), P on O (5+), P on O (4+), P on Sn (3+) and P on Sn (2+) are left out, since each doesn't hold that charge here, and takes electrons from the valence band or from distant atoms. Whether a defect holds a charge was tested only in PBEsol or r²SCAN, so a state that is left out might be held with the Fermi level between r²SCAN's band edge and HSE06's. One of the runs for each of F on Sn (+) and F on Sn (3+) gave no usable energy, so a cheaper form may have been missed."]}, "run_times": {"this_property": ["Our DFT code, r²SCAN single point (24 atoms, 24 k-points): 14 s on 4 vCPUs (AMD EPYC).", "Our DFT code, r²SCAN single point (24 atoms, 112 k-points): 11 s on 16 vCPUs (AMD EPYC).", "Our DFT code, r²SCAN single point with band energies, 3 runs (24 atoms): from 7 s (24 k-points, bands at 24 k-points) to 13 s (56 k-points, bands at 4 k-points) on 16 vCPUs (AMD EPYC), summing to 33 s.", "Our DFT code, HSE06 single point with band energies (24 atoms, 18 k-points, bands at 1 k-point): 2.1 min on 16 vCPUs (AMD EPYC).", "Our DFT code, r²SCAN DFPT Γ-point phonons, permittivity and Born charges with their ground state (24 atoms, 24 k-points, further k-points of its own for the field's response): 65 s on 16 vCPUs (AMD EPYC).", "pydefect, finite-size charge corrections, 252 runs: 2 to 6 s each on 4 vCPUs, summing to 13 min.", "Our DFT code, r²SCAN DFPT permittivity and Born charges with their ground state (24 atoms, 24 k-points, further k-points of its own for the field's response): 15 s on 16 vCPUs (AMD EPYC).", "Our DFT code, RPA@r²SCAN dielectric matrix at one q-point with its ground state (24 atoms, 3 k-points, 1,449 empty bands, 150 eV screening cutoff): 50 s on 16 vCPUs (AMD EPYC).", "Our DFT code, DD-RSH-CAM single point (24 atoms, 18 k-points): 1.8 min on 16 vCPUs (AMD EPYC).", "Our DFT code, DD-RSH-CAM's screened stand-in single point with band energies (24 atoms, 18 k-points, bands at 1 k-point): 86 s on 16 vCPUs (AMD EPYC).", "Its runs, timed or not, include those on the perfect crystal, and any on an element, but not those behind its hull of competing phases."]}}